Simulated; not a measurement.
{"formula": "SrV4O10", "space_group": "Cm", "property": "orbital make-up of the electronic states", "method": {"name": "r²SCAN+U (U = 1 eV on V), with Löwdin's projections of the states", "program": "our DFT code", "known_error": "In our tests on eleven compounds of Cr to Ni, VASP's U, which acts on other orbitals than our DFT code's, gave the d states 1 to 9 points more of the valence edge, in one made the lowest empty state another band's, and moved the d states' centre up by up to 0.4 eV and the anion's p down by up to 0.6 in the five where those were compared, while another choice of orbitals often changes a share by 10 to 60% of itself."}, "notes": ["Our DFT code projects the states on free atoms' orbitals, made orthogonal by Löwdin's method, and our own script averages over energy, so counts and shares are approximate.", "A shell's centre is the mean energy of the middle 80% of its filled states, over all its element's atoms, and its marks are the means around their 10% and 90% points. Its count includes its share of the bonds, so a formally empty shell has one too.", "What a shell has below the lowest energy that is counted, as in the 2s bands of N, O and F, is left out, so its count can be short.", "Energies are from the valence-band top, and states are counted down to −12 eV. A shell may have gaps between its marks, so its centre is a mean and needn't be a level. Weight in a distant band can pull a mark far out, and the centre too.", "The U lowers the filled states of the shell that it acts on and raises the empty ones, so these figures depend on its size.", "The shares of the highest filled and the lowest empty state are means over any states that are degenerate with them. Those within 0.3 eV can differ, since a flatter band nearby can outweigh that state.", "The rest of the states lies in shells that aren't named, such as most elements' outer s, or in no orbital, as between the atoms. Most metals' empty p shells aren't projected on, so their neighbours' counts and shares take in part of that weight.", "The empty d shell of Sr is projected on for the shares, and not for the counts.", "The d shell of Sr is wide enough to take in part of the neighbours' states, so its weight in the filled states can be too high.", "The remaining notes are on the crystal's structure and ground state.", "r²SCAN+U can choose the wrong magnetic order, or give one to a crystal that really has none.", "A U can give moments to a compound with one d electron that really has none, as it does the metal SrVO₃, and VO₂, whose ions really pair."], "caution": "The crystal's structure or ground state is in some doubt; see the notes after the results.", "values": {"filled_shells": {"V 3d": {"electrons_per_atom": 2.9, "centre_eV": -4.63, "lower_mark_eV": -6.5, "upper_mark_eV": -0.9}, "O 2p": {"electrons_per_atom": 4.8, "centre_eV": -4.26, "lower_mark_eV": -6.3, "upper_mark_eV": -2.5}}, "shares_within_0.3_eV_of_the_valence_band_top_percent": {"V 3d": 82, "O 2p": 16, "the rest": 2}, "shares_within_0.3_eV_of_the_conduction_band_bottom_percent": {"V 3d": 71, "O 2p": 26, "the rest": 3}, "shares_of_the_highest_filled_state_percent": {"V 3d": 81, "O 2p": 17, "the rest": 2}, "shares_of_the_lowest_empty_state_percent": {"V 3d": 69, "O 2p": 29, "Sr 4d": 1, "the rest": 1}, "other_spins_edge_below_the_valence_band_top_eV": 2.11, "other_spins_edge_above_the_conduction_band_bottom_eV": 0.36, "top_and_bottom_have_opposite_spins": false}, "structure": {"cell": {"a": 11.649, "b": 3.704, "c": 8.92, "beta": 91.67}, "sites": [["Sr", "2a", 0, 0, 0], ["V", "2a", 0.1714, 0, 0.3622], ["V", "2a", 0.3431, 0, 0.6866], ["V", "2a", 0.469, 0, 0.3654], ["V", "2a", 0.6398, 0, 0.6846], ["O", "2a", 0.0046, 0, 0.393], ["O", "2a", 0.1725, 0, 0.6438], ["O", "2a", 0.174, 0, 0.182], ["O", "2a", 0.3207, 0, 0.4213], ["O", "2a", 0.3701, 0, 0.8678], ["O", "2a", 0.46, 0, 0.1795], ["O", "2a", 0.4824, 0, 0.6198], ["O", "2a", 0.6148, 0, 0.8653], ["O", "2a", 0.6404, 0, 0.4143], ["O", "2a", 0.8072, 0, 0.6662]], "relaxed_in": "r²SCAN+U (U = 1 eV on V)", "starting_structure": "a calculated one from the Materials Project"}, "ground_state": {"method": "r²SCAN+U", "program": "our DFT code", "energy_above_hull_meV_per_atom": 19, "magnetic_order": "ferromagnetic", "kind_of_order_is_decided_in_this_method": false}, "notes_on_the_results": {"notes": ["The remaining notes are on the crystal's structure and ground state.", "The crystal lies 19 meV per atom above another structure of this formula, one from the Materials Project in space group P-1.", "The magnetic order is undecided, since the lowest states are too close to rank with confidence.", "The electrons with a U may settle in several states, and this is the lowest that a search found in this cell."]}, "run_times": {"this_property": ["Our DFT code, r²SCAN+U single point with density of states, 2 runs (15 atoms, 256 k-points, 1,792-point k-mesh for the density of states, spin-polarised): 2.3 to 3.3 min each on 16 vCPUs (AMD EPYC).", "Of these, the runs added for the analysis of the shells (methods run: r²SCAN+U) used 37 vCPU-minutes.", "Of these, the runs added for the analysis of the band edges (methods run: r²SCAN+U) used 53 vCPU-minutes.", "A calculation may also rest on runs that weren't added for it."]}}